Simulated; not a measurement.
{"material": "amorphous SiO₂/largely crystalline HfO₂ with an oxide layer of Lu", "family": "dipole layers between amorphous silica and largely crystalline hafnia", "design": {"dopant": "Lu", "codopant": null, "share": 50}, "added_cations_1e14_per_cm2": {"Lu": 7.26}, "method": "Learned potentials made this structure. NEP89 quenched the two films, and PET-MAD relaxed them, and then, with every mass set to 25 u, melted the middle of the stack at 5000 K, held it at 3200 K for 4.5 ps, cooled it to 1400 K in 9 ps and then to 100 K, and relaxed it. r²SCAN at 500 eV (PAW, Γ point, dipole correction) then relaxed it for up to 12 steps, towards 0.12 eV/Å. Atoms tagged 0 stayed where the potentials put them, and those tagged 2 moved as one body. The undoped stacks' and crystalline oxides' values were calculated beforehand in the DFT code, with the same PAW files. A threshold shift is the vacuum step of a blank, which is the same stack with a layer of HfO₂, less this stack's.", "check_against_measurements": "This method missed its check: for six elements, differences between mean shifts were 0.32 V off, where 0.25 was allowed and predicting no change gives 0.44. That supports a large change's direction, and not its size. The other quantities are unchecked. No measured shift was compared for Lu.", "limits": "There is no silicon channel, gate metal or fixed charge, and the layer was put at the interface by hand. The potentials have no explicit long-range electrostatics. PET-MAD's energies favour large dipoles more than r²SCAN's do, so it probably exaggerates differences between layers. The slab's free faces can set its gap. The melt's height is fixed by an assumed volume for each oxide, which the added thickness mostly repeats.", "note": "This is one small glass. Its step scatters from glass to glass by 0.6 to 1.2 V, depending on the layer, so only the mean of many is a prediction. A state's shares are as the DFT code divides it among the atoms, and another division would give other shares.", "zero_of_the_shifts": "The blank only adds HfO₂ to HfO₂, which should shift nothing, yet its vacuum step lies 0.26 ± 0.05 V from that of the stack with no layer, for an unknown cause. So the zero of these shifts is unsure by about that much, and those from the blank were mostly more negative than the measured ones. This layer's mean shift is negative from the blank and positive from the stack with no layer, so the calculation doesn't show which way it moves a threshold.", "threshold_shift_of_all_cells_V": {"mean": -0.252, "standard_error": 0.076, "cells": 128, "mean_from_the_stack_with_no_layer": 0.013}, "r2SCAN": {"vacuum_step_hafnia_less_silica_eV": -0.343, "slab_gap_eV": 4.355, "highest_filled_state_shares": {"O": 0.95, "Si": 0.0, "Hf": 0.04, "Lu": 0.0}, "lowest_empty_state_shares": {"O": 0.61, "Si": 0.1, "Hf": 0.14, "Lu": 0.15}, "threshold_shift_V": -0.607, "largest_force_left_eV_per_angstrom": 0.094, "dopants": {"Lu": {"effective_coordination_number": 4.95, "oxygen_bond_angstrom": 2.22, "share_of_its_oxygens_on_Si": 0.38, "share_of_its_oxygens_on_Hf": 0.71}}, "Si_O_Si_bridges": 42, "oxygens_on_one_Si": 12, "O_O_bonds": 0}, "structure_from_the_learned_potentials": {"cell_angstrom": [10.5, 10.5, 29.0], "elements": "O O O O Si O O Si O O O Si O O Si O O Si O O O O O O O O O O Si O Si O Si O O Si O Si O O O O Si O Si O O Si O O Si Si Si O O Si O O O O O Si Si O Si Si O Si Si Si O O O O O O O O O O Hf Hf Hf Hf Hf O Hf O O Hf Hf O O O O O O O O Hf O O O Hf Hf O Hf O O Hf Hf O Hf O O Hf O O O O O O Hf O O Hf Hf Hf O O Hf Hf Hf O Hf O O O O O O O O O O O O Lu O O Lu Lu Lu Lu O Lu O O O O O Lu O Lu", "tags": "01000010101100001000110010110110011101110110101010101000111111100011011021212121222121112212122222112212122111122221211112211211211122221111122111111111111111111111", "positions_angstrom": [[1.927, 1.31, 7.697], [8.412, 5.074, 11.519], [3.949, 4.829, 5.926], [0.362, 1.265, 5.576], [1.901, 1.433, 6.064], [4.692, 8.739, 5.442], [6.202, 6.778, 11.867], [2.369, 4.428, 6.056], [1.939, 2.118, 12.278], [0.579, 6.617, 7.5], [10.348, 6.698, 11.832], [4.462, 5.958, 16.204], [9.398, 4.539, 7.277], [5.057, 4.369, 8.127], [8.849, 8.543, 6.122], [2.846, 0.21, 5.55], [2.034, 7.654, 14.264], [0.757, 1.27, 8.814], [10.086, 7.746, 5.4], [2.122, 8.178, 5.921], [9.628, 9.222, 12.294], [9.902, 1.415, 11.976], [7.41, 8.107, 5.489], [7.438, 3.297, 8.502], [5.317, 2.848, 10.262], [5.612, 6.641, 6.736], [4.832, 8.072, 9.823], [4.014, 8.129, 12.459], [5.364, 5.053, 6.696], [7.089, 8.939, 15.889], [5.685, 2.146, 11.706], [6.166, 9.104, 7.56], [8.04, 3.655, 7.025], [0.061, 4.035, 12.174], [10.457, 5.222, 9.632], [8.784, 8.442, 9.273], [9.86, 1.13, 8.009], [9.82, 0.137, 13.069], [4.614, 7.545, 15.999], [0.564, 2.65, 9.756], [2.357, 2.89, 5.502], [8.013, 9.807, 9.682], [7.283, 6.087, 10.882], [6.804, 4.389, 6.215], [0.795, 1.854, 11.176], [1.598, 4.3, 7.512], [6.246, 9.32, 11.643], [5.981, 8.136, 6.252], [1.698, 8.436, 11.828], [1.528, 5.65, 5.301], [6.735, 10.37, 10.499], [9.491, 1.085, 6.422], [6.067, 3.821, 9.236], [8.904, 10.156, 5.97], [3.611, 9.394, 7.748], [0.962, 7.053, 5.982], [3.075, 5.287, 15.59], [10.288, 8.486, 9.882], [8.037, 7.216, 10.018], [1.151, 0.46, 10.224], [6.41, 5.204, 9.935], [0.122, 8.245, 11.447], [5.284, 8.044, 11.424], [8.875, 8.168, 7.696], [4.966, 9.235, 8.639], [0.256, 5.11, 8.015], [2.506, 5.746, 12.538], [10.052, 5.234, 11.211], [3.306, 9.262, 6.148], [2.56, 7.321, 12.789], [5.46, 0.04, 9.48], [8.444, 2.309, 6.202], [2.701, 6.764, 23.637], [1.099, 0.597, 17.897], [2.697, 1.515, 23.64], [4.547, 1.166, 12.24], [6.199, 9.204, 23.695], [9.758, 0.424, 20.073], [4.446, 1.554, 21.685], [2.831, 7.791, 19.511], [9.7, 5.393, 22.165], [4.449, 2.807, 23.269], [0.95, 8.056, 23.267], [4.537, 6.605, 19.562], [7.948, 8.057, 23.267], [6.335, 3.17, 12.743], [9.772, 8.734, 17.481], [6.115, 1.077, 16.015], [7.948, 1.557, 21.684], [0.949, 2.806, 23.268], [0.718, 1.901, 19.492], [2.7, 9.205, 23.699], [4.459, 2.695, 17.789], [0.951, 4.278, 21.879], [0.945, 1.556, 21.683], [2.699, 3.956, 23.697], [9.698, 6.761, 23.637], [7.946, 6.806, 21.682], [5.574, 8.09, 18.945], [1.203, 6.691, 15.831], [6.197, 6.763, 23.637], [9.699, 3.952, 23.69], [3.159, 0.048, 14.961], [2.701, 0.143, 22.17], [7.928, 0.272, 15.927], [6.199, 1.514, 23.64], [6.199, 5.393, 22.166], [0.78, 2.274, 15.352], [0.358, 8.438, 19.136], [8.085, 4.551, 19.386], [4.294, 1.407, 19.321], [7.949, 9.53, 21.879], [6.199, 0.143, 22.17], [9.7, 9.201, 23.69], [6.2, 3.955, 23.694], [8.063, 1.336, 19.297], [4.447, 6.804, 21.68], [9.718, 7.257, 16.058], [6.3, 5.501, 20.031], [2.646, 2.614, 19.621], [8.368, 3.37, 14.987], [4.449, 4.278, 21.88], [4.449, 8.055, 23.267], [1.464, 8.738, 16.754], [8.193, 10.036, 18.131], [7.949, 2.807, 23.268], [1.261, 0.357, 15.782], [1.025, 6.566, 19.585], [4.449, 9.528, 21.881], [2.657, 0.212, 20.092], [9.89, 3.475, 16.329], [2.256, 9.435, 18.602], [9.701, 0.143, 22.168], [0.953, 9.529, 21.881], [2.699, 5.392, 22.167], [7.948, 4.279, 21.878], [6.279, 0.324, 19.977], [9.88, 10.114, 15.979], [6.816, 2.947, 18.985], [4.266, 5.648, 17.828], [0.399, 4.929, 15.134], [9.699, 1.511, 23.64], [0.948, 6.804, 21.683], [9.773, 5.573, 20.04], [7.054, 1.258, 11.244], [9.341, 2.922, 19.705], [2.678, 5.353, 20.023], [6.473, 3.14, 16.777], [8.314, 7.438, 18.25], [5.916, 5.225, 15.943], [2.724, 4.091, 18.082], [2.882, 0.118, 12.861], [4.884, 9.68, 16.119], [7.564, 6.761, 16.414], [8.518, 1.917, 17.187], [1.704, 4.074, 13.632], [0.691, 3.296, 17.943], [8.305, 4.722, 17.4], [8.546, 0.675, 13.918], [0.789, 0.029, 13.737], [1.34, 5.982, 17.706], [8.358, 2.906, 13.008], [3.974, 10.351, 17.929], [7.357, 8.66, 19.665]]}, "structure_after_r2SCAN": {"cell_angstrom": [10.5, 10.5, 29.0], "elements": "O O O O Si O O Si O O O Si O O Si O O Si O O O O O O O O O O Si O Si O Si O O Si O Si O O O O Si O Si O O Si O O Si Si Si O O Si O O O O O Si Si O Si Si O Si Si Si O O O O O O O O O O Hf Hf Hf Hf Hf O Hf O O Hf Hf O O O O O O O O Hf O O O Hf Hf O Hf O O Hf Hf O Hf O O Hf O O O O O O Hf O O Hf Hf Hf O O Hf Hf Hf O Hf O O O O O O O O O O O O Lu O O Lu Lu Lu Lu O Lu O O O O O Lu O Lu", "tags": "01000010101100001000110010110110011101110110101010101000111111100011011021212121222121112212122222112212122111122221211112211211211122221111122111111111111111111111", "positions_angstrom": [[1.927, 1.31, 7.697], [8.53, 5.212, 11.521], [3.949, 4.829, 5.926], [0.362, 1.265, 5.576], [1.901, 1.433, 6.064], [4.692, 8.739, 5.442], [6.28, 6.831, 11.857], [2.369, 4.428, 6.056], [2.182, 2.323, 12.084], [0.579, 6.617, 7.5], [10.455, 6.895, 11.75], [4.829, 6.409, 15.846], [9.398, 4.539, 7.277], [5.057, 4.369, 8.127], [8.849, 8.543, 6.122], [2.846, 0.21, 5.55], [2.216, 8.064, 13.98], [0.757, 1.27, 8.814], [10.086, 7.746, 5.4], [2.122, 8.178, 5.921], [9.816, 9.424, 12.191], [10.072, 1.635, 11.849], [7.41, 8.107, 5.489], [7.438, 3.297, 8.502], [5.342, 2.984, 10.288], [5.612, 6.641, 6.736], [4.931, 8.071, 9.796], [4.164, 8.376, 12.328], [5.364, 5.053, 6.696], [7.42, 9.363, 15.704], [5.85, 2.254, 11.667], [6.166, 9.104, 7.56], [8.04, 3.655, 7.025], [0.239, 4.225, 12.118], [10.483, 5.297, 9.611], [8.824, 8.542, 9.242], [9.86, 1.13, 8.009], [10.018, 0.358, 12.928], [4.893, 7.986, 15.556], [0.634, 2.727, 9.636], [2.357, 2.89, 5.502], [8.058, 9.93, 9.537], [7.372, 6.171, 10.862], [6.804, 4.389, 6.215], [0.977, 2.033, 11.079], [1.598, 4.3, 7.512], [6.451, 9.383, 11.544], [5.981, 8.136, 6.252], [1.861, 8.582, 11.531], [1.528, 5.65, 5.301], [6.802, 10.476, 10.392], [9.491, 1.085, 6.422], [6.105, 3.898, 9.234], [8.904, 10.156, 5.97], [3.611, 9.394, 7.748], [0.962, 7.053, 5.982], [3.455, 5.637, 15.329], [10.353, 8.638, 9.762], [8.108, 7.35, 10.056], [1.25, 0.55, 10.218], [6.561, 5.299, 9.844], [0.257, 8.427, 11.311], [5.449, 8.137, 11.369], [8.875, 8.168, 7.696], [4.966, 9.235, 8.639], [0.256, 5.11, 8.015], [2.688, 5.984, 12.349], [10.165, 5.409, 11.193], [3.306, 9.262, 6.148], [2.721, 7.55, 12.56], [5.452, 0.067, 9.454], [8.444, 2.309, 6.202], [3.173, 7.368, 23.312], [1.532, 1.142, 17.587], [3.169, 2.118, 23.315], [4.782, 1.218, 12.206], [6.671, 9.808, 23.371], [10.234, 1.006, 19.748], [4.918, 2.158, 21.361], [3.277, 8.34, 19.176], [10.172, 5.997, 21.841], [4.921, 3.411, 22.945], [1.422, 8.66, 22.943], [4.968, 7.147, 19.219], [8.42, 8.661, 22.942], [6.519, 3.296, 12.665], [10.16, 9.186, 17.262], [6.472, 1.529, 15.791], [8.42, 2.161, 21.36], [1.422, 3.41, 22.944], [1.162, 2.464, 19.182], [3.172, 9.808, 23.374], [4.903, 3.233, 17.471], [1.423, 4.882, 21.555], [1.417, 2.159, 21.359], [3.172, 4.559, 23.372], [10.17, 7.365, 23.313], [8.418, 7.41, 21.358], [5.974, 8.627, 18.509], [1.49, 7.122, 15.581], [6.67, 7.367, 23.313], [10.172, 4.556, 23.366], [3.433, 0.381, 14.725], [3.174, 0.747, 21.846], [8.252, 0.687, 15.798], [6.671, 2.118, 23.315], [6.671, 5.997, 21.842], [1.11, 2.708, 15.012], [0.777, 8.973, 18.89], [8.544, 5.122, 19.084], [4.738, 1.94, 18.995], [8.421, 10.133, 21.555], [6.671, 0.747, 21.845], [10.172, 9.805, 23.366], [6.672, 4.559, 23.37], [8.497, 1.889, 19.044], [4.919, 7.408, 21.356], [10.065, 7.737, 15.785], [6.77, 6.128, 19.702], [3.092, 3.16, 19.284], [8.648, 3.718, 14.785], [4.921, 4.881, 21.555], [4.921, 8.659, 22.943], [1.8, 9.218, 16.498], [8.6, 10.494, 17.923], [8.422, 3.411, 22.943], [1.585, 0.777, 15.54], [1.491, 7.112, 19.295], [4.921, 10.131, 21.556], [3.104, 0.772, 19.777], [10.23, 3.915, 16.092], [2.66, 9.985, 18.323], [10.173, 0.746, 21.843], [1.425, 10.133, 21.556], [3.172, 5.996, 21.842], [8.421, 4.883, 21.554], [6.694, 0.888, 19.666], [10.212, 10.581, 15.789], [7.264, 3.52, 18.713], [4.701, 6.188, 17.49], [0.704, 5.353, 14.913], [10.172, 2.114, 23.316], [1.42, 7.408, 21.358], [10.238, 6.135, 19.725], [7.165, 1.377, 11.081], [9.794, 3.497, 19.389], [3.155, 5.909, 19.701], [6.878, 3.632, 16.483], [8.709, 7.876, 18.001], [6.306, 5.704, 15.6], [3.161, 4.626, 17.745], [3.064, 0.21, 12.666], [5.235, 10.11, 15.838], [7.93, 7.244, 16.133], [8.914, 2.371, 16.974], [1.97, 4.28, 13.509], [1.122, 3.811, 17.587], [8.74, 5.215, 17.077], [8.756, 0.93, 13.763], [1.008, 0.287, 13.541], [1.76, 6.484, 17.431], [8.575, 3.124, 12.86], [4.367, 10.874, 17.618], [7.724, 9.114, 19.387]]}, "run_times": ["melt and quench of 2 cells with the learned potential PET-MAD, 64 runs (164 atoms): 2,737 to 4,659 s each on 4 vCPUs (AMD EPYC, Intel Xeon).", "r²SCAN relaxation, 128 runs (164 atoms): 130 to 1,307 s each on 16 vCPUs (AMD EPYC, Intel Xeon).", "HSE06 single point, 4 runs (164 atoms): 473 to 563 s each on 16 vCPUs (AMD EPYC)."]}